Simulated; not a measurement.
{"formula": "La2Pt3Si", "space_group": "Pmm2", "property": "Bader charges", "method": {"name": "r²SCAN, with Bader's analysis of the density", "program": "our DFT code", "known_error": "In our tests on over 100 crystals, our DFT code's and VASP's mean charges of an element differed by 0.01 e in the median, and by about 0.3 e at most, in perchlorates, where our DFT code's match a calculation with all the electrons."}, "notes": ["Sites are numbered by element in the order of the structure's list, and are given only where an element's atoms differ by 0.05 e or more.", "A Bader charge is not an oxidation state: in a salt it's usually smaller, and in an alloy it also counts how the atoms share the space.", "Our own script averages the atoms' charges, and gives any maximum of the density on a bond between two like atoms of a non-metal or metalloid to those atoms.", "Electrons between the atoms, as in an electride, count as an atom's unless the density has a maximum there.", "The values leave out spin–orbit coupling."], "values": {"mean_charges_e": {"La": 1.68, "Pt": -1.32, "Si": 0.6}, "charges_of_unlike_sites_e": {"Pt1": -1.04, "Pt2": -1.57, "Pt3": -1.34}, "mean_basin_volumes_Å3": {"La": 20.7, "Pt": 25.7, "Si": 15.8}}, "structure": {"cell": {"a": 4.043, "b": 4.273, "c": 7.782}, "sites": [["La", "1a", 0, 0, 0], ["La", "1b", 0, 0.5, 0.4827], ["Pt", "1c", 0.5, 0, 0.3322], ["Pt", "1c", 0.5, 0, 0.6794], ["Pt", "1d", 0.5, 0.5, 0.117], ["Si", "1d", 0.5, 0.5, 0.8122]], "relaxed_in": "r²SCAN", "starting_structure": "a calculated one from the Alexandria database"}, "ground_state": {"method": "r²SCAN", "program": "our DFT code", "energy_above_hull_meV_per_atom": 39, "magnetic_order": "none"}, "run_times": {"this_property": ["Our DFT code, r²SCAN single point with Bader charges (6 atoms, 700 k-points): 61 s on 4 vCPUs (Intel Xeon Platinum 8259CL)."]}}